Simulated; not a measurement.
{"formula": "IrPt2Ge4", "space_group": "C2/m", "property": "relaxed structure and formation energy", "method": {"name": "r²SCAN", "program": "our DFT code", "known_error": "On alloys and other crystals with few anions or none in our tests, it missed measured formation enthalpies by 0.05 eV per atom and volumes by 1.5% on average. Its competing phases and elements may have used any of our builds. Put on one zero, their energies agreed within 0.13 meV per atom in nine of ten, but about one magnetic run in fifty ended in another state."}, "notes": ["A learned potential took the relaxation's first steps, and DFT finished it. No distortion of lower symmetry was looked for, except any that an order of spins or orbitals brings, so the crystal may be unstable against one.", "The values with spin–orbit coupling rest on a further run, with no atom moved. All the others leave it out. In our tests on six compounds, our DFT code and VASP differed by 0.01 eV per atom on average in the coupling's effect on the formation energy.", "The hull is built from a list of measured and predicted phases of these elements, in the same method. Most of those were relaxed by a learned potential and then loosely by DFT, which in a few left the potential's cell as it was.", "In our tests the cohesive energies of 22 transition metals missed by 0.4 eV per atom on average, and a compound carries its elements' errors in proportion.", "The states at the Fermi level are averaged over about 0.1 eV.", "A label such as Ge1 counts that element's sites, in the structure's order.", "The formation energy is relative to fcc Ir, fcc Pt and diamond Ge.", "Our list of phases has no other structure of this formula, so none was compared."], "structure": {"cell": {"a": 12.179, "b": 3.471, "c": 6.26, "beta": 116.15}, "sites": [["Ir", "2a", 0, 0, 0], ["Pt", "4i", 0.2606, 0, 0.3058], ["Ge", "4i", 0.0874, 0, 0.4458], ["Ge", "4i", 0.3611, 0, 0.0334]], "relaxed_in": "r²SCAN", "before_relaxation": {"source": "a calculated one from the Alexandria database", "space_group": "C2/m", "cell": {"a": 12.308, "b": 3.488, "c": 6.335, "beta": 116.26}, "sites": [["Ir", "2a", 0, 0, 0], ["Pt", "4i", 0.2607, 0, 0.3067], ["Ge", "4i", 0.0869, 0, 0.4441], ["Ge", "4i", 0.3613, 0, 0.0353]]}}, "values": {"formation_energy_eV_per_atom": -0.369, "energy_above_hull_meV_per_atom": 38, "cohesive_energy_eV_per_atom": 5.23, "band_gap_eV": 0.0, "states_at_fermi_level_per_eV_per_atom": 0.23, "unenhanced_sommerfeld_coefficient_mJ_per_K2_per_mol_of_atoms": 0.54, "density_g_per_cm3": 12.2, "volume_Å3_per_atom": 16.97, "magnetic_order": "none", "formation_energy_with_spin_orbit_eV_per_atom": -0.346, "band_gap_with_spin_orbit_eV": 0.0, "states_at_fermi_level_with_spin_orbit_per_eV_per_atom": 0.24, "dimensions_of_bonding": 3, "is_polar": false, "nearest_neighbours_Å": {"Ge–Ge": 2.5, "Ir–Ge": 2.5, "Pt–Ge": 2.5}, "neighbours": {"Ir": "6 Ge (4 at 2.50 and 2 at 2.51 Å) and 2 Pt at 2.90 Å", "Pt": "6 Ge at 2.50 to 2.64 Å, 1 Ir at 2.90 Å and 2 Pt at 3.09 Å", "Ge1": "1 Ge at 2.50 Å, 1 Ir at 2.51 Å and 3 Pt (2 at 2.51 and 1 at 2.62 Å)", "Ge2": "2 Ir at 2.50 Å and 3 Pt (1 at 2.50 and 2 at 2.64 Å)"}, "shortest_distances_of_other_pairs_Å": {"Ir–Ir": 3.47}, "lowest_mixture_of_other_formulas": [{"formula": "IrPtGe2", "space_group": "Pmc2_1", "share_of_atoms": 0.571, "formation_energy_eV_per_atom": -0.457, "structure_is_from": "OQMD"}, {"formula": "Pt2Ge3", "space_group": "Pnma", "share_of_atoms": 0.357, "formation_energy_eV_per_atom": -0.408, "structure_is_from": "the Materials Project"}, {"formula": "Ge", "share_of_atoms": 0.071}], "energy_above_that_mixture_meV_per_atom": 38}, "notes_on_the_results": {"notes": ["The relaxed crystal is itself among the listed phases, one from Alexandria.", "No lower state came from starting with parallel or opposed spins."]}, "run_times": {"relaxation_and_ground_state": ["The learned potential PET-MAD, first guess at the structure, which DFT may not use (7 atoms): 18 s on 4 vCPUs (AMD EPYC).", "Our DFT code, r²SCAN single point, 7 runs (7 atoms): from 9 s (300 k-points, light settings) to 20 s (288 k-points, spin-polarised, light settings) on 4 vCPUs (AMD EPYC), summing to 96 s.", "Our DFT code, r²SCAN single point, 6 runs: from 8 s (7 atoms, 768 k-points) to 19 s (14 atoms, 150 k-points, spin-polarised, light settings) on 16 vCPUs (AMD EPYC), summing to 88 s.", "Our DFT code, r²SCAN relaxation, 2 runs (7 atoms): 13 s (324 k-points, 8 steps) and 18 s (768 k-points, 5 steps) on 16 vCPUs (AMD EPYC).", "Our DFT code, r²SCAN single point with band energies (7 atoms, 384 k-points, bands at 499 k-points): 14 s on 16 vCPUs (AMD EPYC).", "Our DFT code, r²SCAN single point with density of states (7 atoms, 225 k-points, 1,800-point k-mesh for the density of states): 8 s on 16 vCPUs (AMD EPYC).", "Our DFT code, r²SCAN+SOC single point with density of states (7 atoms, 225 k-points, 1,800-point k-mesh for the density of states): 36 s on 16 vCPUs (AMD EPYC).", "Together these used 55 vCPU-minutes."]}}